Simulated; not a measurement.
{"formula": "Bi12SnO20", "space_group": "I23", "property": "point defect", "of": {"defect": "Sb on Sn's site"}, "method": {"name": "r²SCAN supercell at one k-point, searched from several starting structures in PBEsol, relaxed in VASP, given its energies by single points in our DFT code, corrected for its size, and set against HSE06's band edges", "program": "VASP 6.6.1 for the supercells' structures, with our DFT code for their energies, our DFT code for the band edges and the permittivity, and pydefect 0.10.1 for the correction", "known_error": "Twenty donors' levels were 0.15 eV from measured ones on average, but the seven deeper than 0.1 eV were 0.4 off and the worst 1.4; formation energies were 0.5 eV off for Schottky and Frenkel pairs, nearly all in halides, and a like calculation of neutral oxygen vacancies was 0.8 eV off. All those tests but the oxygen vacancies' had VASP's energies for the supercells, and not our DFT code's. The cells weren't relaxed again in our DFT code, which would usually change the energies only slightly."}, "notes": ["Charges from +1 to −1 were calculated, in a supercell of 66 atoms whose images lie 10.3 Å apart. There, at one mean-value k-point, away from Γ, VASP relaxed nine defect structures with PBEsol, and then, with r²SCAN, the best at each charge that the defect held. A relaxation stops, often at its first step in the second functional, once it is predicted to gain under 4 meV more in the first or 8 meV in the second, and that gain is counted. One that runs out of steps may have up to 50 meV left. The size correction (after Kumagai and Oba) uses a static permittivity of 39.", "Only the nearest neighbours are listed, so longer bonds may be left out. In such a compound of Bi, HSE06's gap may be too wide as well as too narrow, and the levels' depths err with it. The edges' error also passes into the formation energies of charged states, and of those with a shallow or localised carrier.", "The remaining notes are on the crystal's structure and ground state.", "With spin–orbit coupling a gap in r²SCAN is usually too narrow, so it needn't be nearer the real one than the gap without."], "caution": "Some of these results are doubtful; see the notes after them.", "values": {"host_band_gap_eV": 3.52, "stable_charges": null, "transition_levels": [{"charges": "+1/0", "above_valence_band_eV": null, "below_conduction_band_eV": null}], "formation_energy_with_fermi_level_at_valence_band_top_eV": {"+1": -2.31, "0": null}, "formation_energy_with_fermi_level_in_mid_gap_eV": -0.55, "growth_for_these_energies": {"favours_the_defect": "most", "chemical_potentials_from_elements_at_0_K_eV": {"Sb": -0.68, "Sn": -1.5}, "in_equilibrium_with": ["the phases into which the crystal would decompose, in its place", "elemental Bi", "solid Bi₂O₃ from the Materials Project", "solid Bi₃SbO₇ from the Materials Project"]}}, "structure": {"cell": {"a": 10.26}, "sites": [["Bi", "24f", 0.0153, 0.1767, 0.3198], ["Sn", "2a", 0, 0, 0], ["O", "8c", 0.1888, 0.1888, 0.1888], ["O", "8c", 0.3894, 0.3894, 0.3894], ["O", "24f", 0.0119, 0.3661, 0.7455]], "relaxed_in": "r²SCAN", "starting_structure": "a calculated one from the Materials Cloud three-dimensional crystals database, as copied in the data set Massive Atomic Diversity"}, "ground_state": {"method": "r²SCAN", "program": "our DFT code", "energy_above_hull_meV_per_atom": 16, "magnetic_order": "none"}, "notes_on_the_results": {"notes": ["Aligned by the mean electrostatic potential, HSE06's valence-band top lies 0.50 eV below r²SCAN's, and its conduction-band bottom 0.20 eV above r²SCAN's, whose gap is 2.82 eV with the supercell's settings. These values leave out spin–orbit coupling, which narrows the ground state's gap by 0.28 eV. Unless it is said below, a deep level stays put while those edges move, so its depth changes by that edge's shift.", "The formation energies and levels are from single points in our DFT code with r²SCAN, at the same k-point, on the structures that VASP relaxed: the perfect cell's and the defect's at charges of +1, 0 and −1. The elements' energies are our DFT code's too, as the chemical potentials are. The structures, the spins, the orbitals that decide which states count and the trapped electron's binding are VASP's. So are r²SCAN's own gap and band edges above.", "The level (+1/0) isn't settled: at a charge of 0, the search for a trapped electron found only one that has at most a quarter of its orbital on any one atom, and whose depth this method can't give. Such a carrier can still be a small polaron that one atom shares with its neighbours. By r²SCAN or r²SCAN+rVV10, with the self-interaction taken out, most that we examined had over two thirds of their orbital on seven atoms. Whatever that state's energy, the charges +1 and −1 cross 2.60 eV above the valence-band top and 0.91 eV below the conduction-band bottom, so the donor level is at least that deep.", "At a charge of +1, it has 4 O at 1.89 Å, where Sn had 4 O at 1.97 Å. At a charge of −1, it has 3 O at 1.97 Å, where Sn had 4 O at 1.97 Å (of which 1 O is now 3.32 Å away), and one O atom has moved 1.4 Å away from the defect's site.", "These energies put the crystal 16 meV per atom above its competing phases of other formulas, which is within the functional's error, so it is taken as level with them, which narrows the chemical potentials' range or fixes them.", "These further numbers aren't settled. A state at a charge of 0 isn't counted, since a carrier might trap itself more deeply. If it is counted, then by r²SCAN's own states, at +1, 0 and −1, the metastable (+1/0) lies 0.27 eV below the conduction-band bottom. At a charge of 0 the search for a trapped electron found one that is bound by 0.66 eV, but only 24% of it lies on its leading atom. The distortion that traps the electron costs 1.07 eV, so that its light would peak at 1.78 eV.", "Whether a charge more negative than 0 is stable isn't known, since that turns on an energy that this method can't give.", "These numbers aren't settled, and are only for information. The charges that came out stable are +1 and −1. With the Fermi level at the valence-band top, the formation energy came out at 1.20 eV or less at a charge of 0 and 2.90 eV at −1. A bound isn't a run's energy, but that of the next charge with a weakly bound carrier added. Counted from the valence-band top, the runs put the level (+1/−1) at 2.60 eV.", "O₂ is taken as no richer than at 1000 K and 1 bar, and all else is at 0 K. With the Fermi level less than 2.31 eV above the valence-band top its energy is below zero, so it would form until it had pushed the Fermi level back.", "The remaining notes are on the crystal's structure and ground state.", "The ground state's band edges weren't searched for again with spin–orbit coupling, so its gap with that may be too wide.", "Without spin–orbit coupling, a wide gap in r²SCAN of an oxide of Bi is typically within about 10% of the measured edge of absorption."]}, "run_times": {"this_property": ["Our DFT code, r²SCAN single point (33 atoms, 5×5×5 k-mesh): 16 s on 16 vCPUs (AMD EPYC).", "Our DFT code, r²SCAN single point, 4 runs (66 atoms, 1 k-point): from 25 s to 62 s (spin-polarised) on 4 vCPUs (Intel Xeon), summing to 2.7 min.", "Our DFT code, HSE06 single point with band energies (33 atoms, 3×3×3 k-mesh, bands at 1 k-point): 96 s on 16 vCPUs (AMD EPYC).", "Our DFT code, r²SCAN single point with band energies (33 atoms, 32 k-points, bands at 4 k-points): 24 s on 4 vCPUs (AMD EPYC).", "Our DFT code, r²SCAN DFPT Γ-point phonons, permittivity and Born charges with their ground state (33 atoms, 3×3×3 k-mesh, further k-points of its own for the field's response): 2.4 min on 16 vCPUs (AMD EPYC).", "pydefect, finite-size charge corrections, 13 runs: 2 to 3 s each on 4 vCPUs, summing to 35 s.", "Its runs, timed or not, include those on the perfect crystal, and any on an element, but not those behind its hull of competing phases."]}}